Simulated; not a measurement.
{"formula": "BaGe2", "space_group": "P4_332", "property": "spin–orbit splittings at the band edges", "method": {"name": "r²SCAN with spin–orbit coupling", "program": "dft", "known_error": "In our tests on 11 semiconductors with no atom heavier than tellurium, r²SCAN's split-off energies were typically 5% under the measured ones (in Carrier and Wei, arXiv:cond-mat/0403409), while its gaps are usually too narrow, and its spin splittings have had only one test against measurement (Sakano et al., arXiv:1205.3005)."}, "notes": ["The bands, and so the gap, were made self-consistent with spin–orbit coupling, with no atom moved.", "Coordinates of k are in the reciprocal axes of the conventional cell."], "caution": "The crystal's structure or ground state is in some doubt; see the notes after the results.", "values": {"r²SCAN_gap_without_the_coupling_eV": 0.36, "r²SCAN_gap_with_the_coupling_eV": 0.33, "valence_top_at": "near k = (0.32, 0, 0)", "conduction_bottom_at": "near k = (0.21, 0, 0)", "valence_spin_splitting_meV": 33, "conduction_spin_splitting_meV": 12}, "measured": ["Measured on BaGe2 (orthorhombic, Pnma): band gap 1.0 eV."], "structure": {"cell": {"a": 6.944}, "sites": [["Ba", "4a", 0.125, 0.125, 0.125], ["Ge", "8c", 0.426, 0.426, 0.426]], "relaxed_in": "r²SCAN", "starting_structure": "a calculated one from the Alexandria database"}, "ground_state": {"method": "r²SCAN", "program": "dft", "energy_above_hull_meV_per_atom": 50, "magnetic_order": "none"}, "notes_on_the_results": {"notes": ["Without the coupling, neither edge is a threefold level that lies clear of the other bands, so no split-off energy is given.", "Spins at the valence edge: the band's two branches lie 33 meV apart. The edge lies 0.160 Å⁻¹ from X, where time reversal makes them meet, and 380 meV higher than the band there. That is more than the splitting, so the edge has been moved by something else, and no linear coefficient describes it.", "Spins at the conduction edge: the band's two branches lie 12 meV apart. The edge lies 0.188 Å⁻¹ from Γ, where time reversal makes them meet, and 276 meV lower than the band there. That is more than the splitting, so the edge has been moved by something else, and no linear coefficient describes it. Close to Γ the band's branches part by 2αk, with α of 1.83 eV Å in every direction, which doesn't count as the edge's.", "The remaining notes are on the crystal's structure and ground state.", "The crystal lies 50 meV per atom above another structure of this formula, one from the Materials Project in space group Pnma.", "In r²SCAN, a gap as narrow as this crystal's is often half the real one, or less."]}, "run_times": {"this_property": ["r²SCAN+SOC single point with band energies (12 atoms, 54 k-points, with a search for the band edges over many further k-points): 67 s on 16 vCPUs (Intel Xeon)."]}}